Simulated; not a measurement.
{"formula": "CaVSbO6", "space_group": "P-31c", "property": "elastic stiffness", "method": {"name": "r²SCAN, from the stresses under strains of about 1% with the atoms relaxed, at 0 K", "program": "dft", "known_error": "In our tests of r²SCAN on semiconductors and insulators without moments, the bulk modulus was typically 6% from the measured one (167 crystals), and the shear modulus 4%, mostly too high (57)."}, "notes": ["The constants are the independent ones, in Voigt's notation, with x along a and y in the plane of a and b.", "The first three moduli are a polycrystal's, as Hill's means of Reuss's and Voigt's bounds, and they give the sound speeds and the Debye temperature. The hydrostatic bulk modulus is a single crystal's, in the limit of zero pressure. The minimum conductivity is Cahill's estimate of what vibrations alone would carry in the same solid fully disordered, at high temperature, and isn't the crystal's.", "An elastically stable crystal can still have unstable vibrations.", "The values leave out spin–orbit coupling.", "The remaining notes are on the crystal's structure and ground state.", "In our tests on thirteen oxides of pentavalent V, the gap in r²SCAN was from 13% narrower than the measured one to 30% wider, and more often wider."], "values": {"bulk_modulus_GPa": 113, "shear_modulus_GPa": 50.1, "young_modulus_GPa": 131, "poisson_ratio": 0.31, "elastically_stable": true, "elastic_constants_GPa": {"C11": 253, "C12": 133, "C13": 60.0, "C33": 117, "C44": 44.5, "C15": 18.1}, "density_g_per_cm3": 4.52, "hydrostatic_bulk_modulus_GPa": 99.7, "bulk_modulus_bounds_GPa": [99.7, 125], "shear_modulus_bounds_GPa": [45.8, 54.4], "universal_anisotropy_index": 1.2, "bulk_over_shear_modulus": 2.25, "young_moduli_along_x_y_z_GPa": [158, 158, 98.0], "linear_compressibilities_along_x_y_z_per_TPa": [1.5, 1.5, 7.04], "longitudinal_sound_speed_km_per_s": 6.3, "transverse_sound_speed_km_per_s": 3.33, "mean_sound_speed_km_per_s": 3.72, "debye_temperature_K": 476, "minimum_lattice_thermal_conductivity_W_per_m_K": 1.3}, "structure": {"cell": {"a": 5.121, "c": 9.995}, "sites": [["Ca", "2b", 0, 0, 0], ["V", "2c", "1/3", "2/3", 0.25], ["Sb", "2d", "2/3", "1/3", 0.25], ["O", "12i", 0.0143, 0.3825, 0.1435]], "relaxed_in": "r²SCAN", "starting_structure": "a calculated one from the Alexandria database"}, "ground_state": {"method": "r²SCAN", "program": "dft", "energy_above_hull_meV_per_atom": 87, "magnetic_order": "none"}, "run_times": {"this_property": ["r²SCAN relaxation in a fixed cell for the elastic constants, 5 runs (18 atoms, 108 k-points): from 7 s (2 steps) to 18 s (6 steps) on 16 vCPUs (AMD EPYC), summing to 67 s."]}}